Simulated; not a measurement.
{"material": "amorphous Si₅₀P₃₀K₂₀ oxide", "nominal_atomic_percent": {"K": 7.02, "O": 64.91, "P": 10.53, "Si": 17.54}, "how_its_cells_were_made": "The learned potential PET-MAD-S 1.6 cooled 6 melts of about 103 atoms (starting temperature 3800 to 4500 K) at 83 to 98 K/ps, with its pressure corrected to DFT's, to 45% of their starting temperature, and then to 300 K in a few ps. VASP, in r²SCAN+rVV10 without spin, then relaxed each glass's atoms and volume at 0 K. Springs kept the hot anions from pairing. So fast a quench leaves more disorder than a real glass has, and the composition may really crystallise or unmix.", "cell": "Number 1 of 6. One cell's values scatter about the glass's.", "atoms_in_the_cell": {"K": 7, "O": 67, "P": 11, "Si": 18}, "structure": {"method": "A learned potential's quench, last relaxed in r²SCAN+rVV10 by our DFT code.", "cubic_cell_side_angstrom": 11.295, "positions_angstrom": {"K": [[0.43, 7.09, 9.9], [8.1, 7.16, 4.55], [0.1, 8.62, 3.08], [9.88, 2.83, 10.89], [2.57, 0.98, 2.85], [9.97, 1.78, 3.93], [8.35, 8.17, 7.75]], "O": [[3.39, 9.62, 7.75], [0.32, 1.42, 8.81], [10.16, 8.19, 5.81], [10.81, 11.2, 10.48], [9.48, 8.7, 10.05], [7.02, 10.98, 4.16], [5.18, 6.7, 4.51], [8.96, 4.16, 8.18], [2.59, 11.04, 5.63], [7.0, 5.22, 9.36], [3.11, 6.73, 0.78], [10.37, 4.63, 2.64], [5.34, 1.31, 8.84], [5.96, 8.03, 6.48], [0.37, 10.64, 4.54], [1.44, 5.69, 2.49], [11.04, 3.67, 6.32], [0.58, 10.89, 7.1], [7.47, 1.9, 0.08], [10.51, 5.51, 0.27], [3.46, 11.08, 9.92], [3.09, 8.48, 10.11], [6.59, 9.13, 2.73], [0.06, 4.0, 8.89], [7.26, 0.03, 1.78], [1.15, 9.95, 9.2], [1.04, 10.33, 1.1], [1.43, 7.29, 6.46], [9.49, 1.19, 6.4], [2.08, 4.96, 5.95], [5.17, 10.69, 6.09], [5.95, 4.66, 0.46], [0.88, 3.62, 4.15], [10.64, 0.94, 1.44], [4.88, 4.23, 5.24], [7.48, 5.71, 6.88], [7.73, 1.18, 8.29], [3.87, 6.57, 6.66], [6.77, 1.45, 6.09], [0.85, 1.55, 5.5], [4.42, 4.19, 9.79], [2.88, 4.12, 0.76], [4.66, 2.3, 6.76], [5.8, 11.26, 11.06], [9.83, 9.83, 1.04], [6.61, 3.5, 7.75], [2.24, 5.86, 8.39], [1.96, 2.89, 7.33], [2.9, 2.75, 5.05], [9.47, 6.94, 2.17], [7.82, 10.55, 6.68], [10.58, 6.05, 7.3], [11.23, 6.13, 4.62], [8.37, 4.81, 1.32], [2.11, 2.86, 9.97], [9.68, 10.86, 8.33], [6.58, 6.76, 1.8], [6.46, 4.69, 3.18], [5.03, 1.94, 4.19], [3.94, 5.2, 2.84], [4.86, 10.96, 2.66], [5.0, 8.57, 0.68], [7.66, 8.65, 0.41], [3.8, 8.65, 5.31], [5.07, 6.69, 10.25], [4.19, 1.98, 11.18], [8.19, 10.83, 10.78]], "P": [[7.52, 4.7, 7.94], [7.18, 0.49, 0.24], [0.98, 0.05, 5.7], [6.27, 10.66, 2.85], [4.77, 7.51, 5.8], [11.08, 11.02, 0.69], [4.4, 2.69, 5.29], [8.75, 0.41, 7.4], [8.89, 9.44, 11.17], [9.75, 5.61, 1.55], [2.34, 6.08, 6.94]], "Si": [[2.82, 5.43, 1.71], [6.42, 8.26, 1.36], [0.39, 5.0, 3.57], [0.02, 11.12, 8.76], [6.63, 11.21, 5.74], [6.85, 5.18, 1.68], [5.61, 5.17, 10.24], [4.67, 0.8, 10.18], [1.38, 3.21, 5.77], [10.5, 4.46, 7.58], [3.4, 3.34, 10.74], [5.09, 5.14, 3.95], [3.7, 10.04, 6.23], [4.03, 7.61, 11.08], [11.12, 6.99, 6.03], [6.18, 1.93, 7.56], [2.75, 9.8, 9.23], [1.15, 2.79, 8.68]]}}, "density": {"method": "The volume that VASP's r²SCAN+rVV10 gave after the learned potential's quench.", "known_error": "It was 4% from the measured density (root mean square) in 45 oxide glasses and dense films.", "g_per_cm3": 2.53}, "thermal_conductivity": {"method": "Calculated by the harmonic theory of Allen and Feldman, in r²SCAN+rVV10 without spin, by our plane-wave PAW DFT code. That relaxed the cell's atoms again at its volume, to 0.003 eV/Å, and found its force constants by perturbation theory, at 500 eV and Γ. They were interpolated to 4×4×4 wavevectors, with the long-ranged forces of the Born charges. A mode's diffusivity sums its couplings to the others by the heat flux, and we gave that sum's delta function a Gaussian's standard deviation of 1.4 meV, which is four spacings of the lower half of the modes. The modes have Bose–Einstein statistics, and the structure is frozen at every temperature. Anharmonicity, the long free paths of sound waves, any electrons' heat and a film's interfaces are left out.", "known_error": "It usually reads low, and it failed its check on films. For about 55 bulk oxide glasses at room temperature, it gave a median 0.8 of the measured value, and 0.65 to 1.1 for eight in ten. About a quarter of those were measured as diffusivities, which we multiplied by our own heat capacities. For 19 oxide and nitride films the median was 0.8 too, but that range was 0.5 to 1.6, and it predicted the changes between one laboratory's films no better than assuming none. In–Zn and In–Ga–Zn oxides read 0.45 to 0.75, and no oxide of Hf or Zr could be checked. Other temperatures are nearly unchecked, and the cold values can be much lower still, as Si₃N₄'s was at 100 K.", "at_300_k_w_per_m_k": 0.764, "along_x_y_and_z_at_300_k_w_per_m_k": [0.814, 0.708, 0.77], "by_temperature_w_per_m_k": {"100 K": 0.394, "150 K": 0.535, "200 K": 0.635, "250 K": 0.709, "300 K": 0.764, "400 K": 0.841, "500 K": 0.889, "600 K": 0.921}}, "dielectric_response": {"method": "Perturbation theory in r²SCAN+rVV10 by our DFT code, on a shifted 2×2×2 mesh, with the ions' part from the harmonic modes at Γ. One soft mode can dominate that part in a cell.", "known_error": "These weren't themselves checked against measurements. In 356 oxide cells both constants were a median 2% above those of a method in VASP, whose static constant erred by about 25% against measured oxides. That one was 1.6 to 1.8 times too high for five of nine films with much La or Zr, and only 0.4 to 0.6 of the four highest measured constants, those of Nb₂O₅, SrTa₂O₆, LaLuO₃ and a bismuth borate.", "electronic_dielectric_constant": 2.3, "static_dielectric_constant": 5.47, "mean_born_charges_e": {"K": 1.22, "O": -1.59, "P": 3.39, "Si": 3.38}}, "run_times": ["r²SCAN+rVV10 relaxation, perturbation theory with a field and Allen–Feldman sums in our DFT code (103 atoms): 546 s on 16 vCPUs (AMD EPYC)."]}